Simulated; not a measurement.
{"material": "amorphous Ge₂₇Si₂₀Te₅₃", "nominal_atomic_percent": {"Ge": 27.0, "Si": 20.0, "Te": 53.0}, "how_its_cells_were_made": "A learned potential (a NEP) cooled 6 melts of about 100 atoms (starting temperature 1200 K) at 0.7 K/ps, under 0.3 GPa, and another, PET-MAD, annealed them. VASP, in r²SCAN+rVV10 without spin, then relaxed each glass's atoms and volume at 0 K. The melts were cooled under a load, which was chosen to bring six trial glasses near their measured densities. So fast a quench leaves more disorder than a real glass has, and the composition may really crystallise or unmix.", "cell": "Number 4 of 6. One cell's values scatter about the glass's.", "atoms_in_the_cell": {"Ge": 27, "Si": 20, "Te": 53}, "structure": {"method": "A learned potential's quench, last relaxed in r²SCAN+rVV10 by our DFT code.", "cubic_cell_side_angstrom": 14.691, "positions_angstrom": {"Ge": [[9.33, 12.65, 8.75], [4.96, 14.28, 5.08], [8.92, 13.67, 5.09], [11.92, 1.03, 4.44], [4.43, 3.62, 4.35], [9.89, 10.65, 7.16], [2.49, 5.82, 14.28], [8.23, 4.26, 1.18], [3.38, 13.69, 8.46], [5.75, 10.63, 13.08], [1.75, 9.17, 6.82], [13.11, 12.21, 14.12], [11.68, 2.12, 11.58], [13.07, 5.08, 9.27], [6.61, 6.51, 9.76], [0.4, 8.62, 1.32], [2.72, 14.28, 6.17], [11.94, 6.32, 6.84], [4.06, 5.98, 1.52], [0.9, 12.8, 5.26], [5.82, 10.23, 8.28], [1.18, 1.69, 6.5], [8.02, 6.62, 4.2], [12.04, 0.5, 0.32], [7.12, 12.49, 14.24], [3.83, 14.59, 11.84], [4.84, 2.59, 10.36]], "Si": [[8.55, 7.43, 8.69], [5.71, 7.59, 0.84], [1.29, 10.21, 2.97], [0.48, 1.08, 13.84], [3.71, 11.41, 9.15], [1.48, 6.03, 4.59], [7.01, 12.72, 1.99], [0.91, 2.81, 12.31], [8.88, 0.18, 12.62], [0.98, 2.04, 10.09], [3.45, 6.87, 3.7], [10.87, 4.79, 3.63], [5.48, 8.11, 13.23], [3.44, 9.24, 3.56], [6.99, 6.65, 12.14], [11.42, 9.79, 10.06], [12.98, 9.94, 13.62], [9.21, 9.01, 10.34], [14.31, 4.76, 12.33], [5.24, 9.56, 2.05]], "Te": [[7.53, 10.39, 2.84], [2.74, 3.11, 8.68], [1.47, 6.58, 7.06], [8.13, 6.98, 1.35], [6.75, 12.7, 6.21], [9.5, 12.49, 13.17], [1.11, 12.74, 2.67], [8.02, 8.81, 6.61], [6.41, 4.13, 8.74], [8.58, 14.56, 2.64], [4.62, 8.09, 9.35], [4.67, 13.45, 2.63], [11.79, 4.89, 11.75], [13.35, 2.3, 9.06], [12.41, 9.1, 1.22], [1.39, 14.2, 10.17], [10.73, 7.23, 4.4], [0.67, 5.96, 10.43], [13.75, 14.46, 6.16], [5.12, 3.62, 1.81], [9.43, 1.1, 10.36], [14.19, 7.01, 3.51], [13.02, 8.53, 11.54], [10.58, 11.63, 4.84], [4.05, 11.05, 0.44], [3.0, 7.86, 12.74], [10.01, 0.95, 6.34], [13.2, 14.41, 12.67], [7.62, 11.01, 10.31], [10.0, 1.94, 14.13], [0.66, 10.88, 13.9], [5.67, 1.98, 5.92], [12.07, 9.1, 7.68], [3.23, 3.66, 12.93], [14.6, 5.78, 14.6], [9.16, 7.94, 12.61], [11.91, 12.92, 1.62], [8.56, 3.94, 4.21], [7.11, 4.37, 13.13], [2.44, 14.42, 14.35], [6.44, 0.24, 13.43], [13.98, 1.98, 1.2], [5.6, 0.09, 9.3], [1.39, 10.36, 9.11], [3.98, 10.18, 5.85], [11.11, 4.74, 1.16], [5.07, 5.9, 5.44], [14.61, 10.2, 5.15], [12.63, 3.65, 5.08], [11.68, 12.27, 10.01], [3.69, 11.76, 11.71], [1.72, 3.5, 4.22], [9.84, 5.35, 8.19]]}}, "density": {"method": "The volume that VASP's r²SCAN+rVV10 gave after the learned potential's quench.", "known_error": "It was about 4% under the measured density in 32 chalcogenide glasses and films.", "g_per_cm3": 4.86}, "thermal_conductivity": {"method": "Calculated by the harmonic theory of Allen and Feldman, in r²SCAN+rVV10 without spin, by our plane-wave PAW DFT code. That relaxed the cell's atoms again at its volume, to 0.003 eV/Å, and found its force constants by perturbation theory, at 300 eV and Γ. They were interpolated to 4×4×4 wavevectors. The long-ranged forces of the Born charges are left out in this cell, where the filled and empty levels at that k-point, which may be a defect's, lie within 0.5 eV, and the levels there are smeared by 0.05 eV. A mode's diffusivity sums its couplings to the others by the heat flux, and we gave that sum's delta function a Gaussian's standard deviation of 0.36 meV, which is four spacings of the lower half of the modes. The modes have Bose–Einstein statistics, and the structure is frozen at every temperature. Anharmonicity, the long free paths of sound waves, any electrons' heat and a film's interfaces are left out.", "known_error": "It usually reads low, and it failed its check on changes. For about 35 chalcogenide glasses and films at room temperature, it gave a median of about 0.75 of the measured value, and 0.6 to 1.15 for eight in ten. Most bulk selenides read about 0.7, as did Ge₂Sb₂Te₅, the best-measured film, while one laboratory's films and two Te-rich glasses mostly read high. It followed the changes among bulk Ge–Ga–Se glasses, but among like tellurides it did worse than assuming none. Other temperatures are unchecked, and many such glasses soften or crystallise below 600 K.", "at_300_k_w_per_m_k": 0.136, "along_x_y_and_z_at_300_k_w_per_m_k": [0.129, 0.137, 0.141], "by_temperature_w_per_m_k": {"100 K": 0.126, "150 K": 0.132, "200 K": 0.134, "250 K": 0.135, "300 K": 0.136, "400 K": 0.136, "500 K": 0.137, "600 K": 0.137}}, "run_times": ["r²SCAN+rVV10 relaxation, perturbation theory and Allen–Feldman sums in our DFT code (100 atoms): 1,113 s on 16 vCPUs (AMD EPYC)."]}